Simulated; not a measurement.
{"formula": "MgCd3Te4", "space_group": "P-43m", "property": "point defect", "of": {"defect": "interstitial Te"}, "method": {"name": "r²SCAN+rVV10 supercell at one k-point, searched from several starting structures in PBEsol, corrected for its size, and set against HSE06's band edges", "program": "VASP 6.6.1, with our DFT code for the band edges and the permittivity, and pydefect 0.10.1 for the correction", "known_error": "This sort of defect wasn't checked systematically, but donors' levels deeper than 0.1 eV were 0.4 eV from measured ones on average, and anion vacancies' 0.6 eV; formation energies were 0.5 eV off for Schottky and Frenkel pairs, nearly all in halides, and a like calculation of neutral oxygen vacancies was 0.8 eV off."}, "notes": ["Charges from +4 to −2 were calculated, in a supercell of 48 atoms whose images lie 11.3 Å apart. There, at one mean-value k-point, away from Γ, VASP relaxed 24 defect structures with PBEsol, and then, with r²SCAN+rVV10, the best at each charge that the defect held. A relaxation stops, often at its first step in the second functional, once it is predicted to gain under 4 meV more in the first or 8 meV in the second, and that gain is counted. One that runs out of steps may have up to 50 meV left. The size correction (after Kumagai and Oba) uses a static permittivity of 9.5.", "The remaining notes are on the crystal's structure and ground state.", "The gap in r²SCAN+rVV10 is typically 20 to 30% too narrow, by our tests.", "With spin–orbit coupling a gap in r²SCAN+rVV10 is usually too narrow, so it needn't be nearer the real one than the gap without."], "caution": "Some of these results are doubtful; see the notes after them.", "values": {"host_band_gap_eV": 2.0, "stable_charges": [2, 1, 0], "transition_levels": [{"charges": "+2/+1", "above_valence_band_eV": 0.27, "below_conduction_band_eV": 1.72}, {"charges": "+1/0", "above_valence_band_eV": 0.33, "below_conduction_band_eV": 1.67}], "formation_energy_with_fermi_level_at_valence_band_top_eV": {"+3": 1.98, "+2": 1.22, "+1": 1.5, "0": 1.83, "-1": 4.09, "-2": 6.79}, "formation_energy_with_fermi_level_in_mid_gap_eV": 1.83, "growth_for_these_energies": {"favours_the_defect": "most", "chemical_potentials_from_elements_at_0_K_eV": {"Te": -0.09}, "in_equilibrium_with": ["solid CdTe from the Materials Project", "solid MgTe₂ from the Materials Project"]}, "opposite_growth": {"chemical_potentials_from_elements_at_0_K_eV": {"Te": -1.03}, "in_equilibrium_with": ["elemental Cd", "solid MgTe from the Materials Project"], "adds_to_formation_energy_eV": 0.94}, "unpaired_electrons": {"+2": 0, "+1": 1, "0": 0}, "capture_of_a_carrier": {"charge_before": 1, "captures": "electron", "zero_phonon_line_eV": 1.67, "relaxation_energy_eV": 0.21, "mean_phonon_energy_meV": 18, "huang_rhys_factor": 11.4, "classical_barrier_to_nonradiative_capture_eV": 2.53, "emission_peak_if_radiative_eV": 1.46, "emission_width_at_300_K_eV": 0.25}}, "structure": {"cell": {"a": 6.496}, "sites": [["Mg", "1a", 0, 0, 0], ["Cd", "3c", 0, 0.5, 0.5], ["Te", "4e", 0.2472, 0.2472, 0.2472]], "relaxed_in": "r²SCAN+rVV10", "starting_structure": "an ordered model of a disordered alloy, made by putting other elements into a structure from the Materials Project or the Crystallography Open Database and relaxing it with the learned potential PET-OMat"}, "ground_state": {"method": "r²SCAN+rVV10", "program": "our DFT code", "energy_above_hull_meV_per_atom": 2, "magnetic_order": "none"}, "repeats": [{"of": "the study of a defect", "report": ["With r²SCAN+rVV10, our DFT code recomputed the charge states that are stable or nearly so, on VASP's structures, with its own PAW files and elemental energies. The conditions of growth, the permittivity and HSE06's shift of the band edges weren't recomputed. Our DFT code's orbitals weren't examined, so VASP's runs decide which states count, and which of them move with a band edge. VASP's values are in brackets. Counting from the valence-band top, it has (+2/+1) at 0.28 eV (0.27 eV); (+1/0) at 0.34 eV (0.33 eV). The defect's formation energy in mid-gap is 1.76 eV (1.83 eV), and its cost there from its element is 1.67 eV (1.74 eV), and its emission peaks at 1.45 eV (1.46 eV). The band is 0.25 eV wide (0.25 eV) at 300 K, but that keeps the phonons' energy from VASP's forces. The light is that of the transition that was picked from VASP's levels, and its relaxation is 0.21 eV (0.21 eV).", "VASP finds no acceptor level, and the states that our DFT code repeated give none."], "run_times": {"this_calculation": ["Our DFT code, r²SCAN+rVV10 single point, 4 runs (1 k-point): from 15 s (48 atoms) to 29 s (49 atoms, charged cell) on 4 vCPUs (AMD EPYC), summing to 95 s.", "Our DFT code, r²SCAN+rVV10 single point, 2 runs (49 atoms, 1 k-point, spin-polarised, charged cell): 24 to 25 s each on 16 vCPUs (AMD EPYC).", "pydefect, finite-size charge corrections, 4 runs: 2 to 3 s each on 4 vCPUs (AMD EPYC), summing to 11 s.", "Our DFT code, r²SCAN+rVV10 single point with band energies, 2 runs (8 atoms, 5×5×5 k-mesh): 7 s (bands at 4 k-points) and 10 s (bands at 26 k-points) on 4 vCPUs (AMD EPYC).", "Together these used 21 vCPU-minutes."]}}], "notes_on_the_results": {"notes": ["Aligned by the mean electrostatic potential, HSE06's valence-band top lies 0.23 eV below r²SCAN+rVV10's, and its conduction-band bottom 0.15 eV above r²SCAN+rVV10's, whose gap is 1.61 eV with the supercell's settings. These values leave out spin–orbit coupling, which narrows the ground state's gap by 0.26 eV. Unless it is said below, a deep level stays put while those edges move, so its depth changes by that edge's shift.", "No negative state was found to be stable in the gap (though the crossing (0/−1) lies only 0.27 eV inside the conduction band).", "At a charge of 0, it has 1 Cd at 2.74 Å, 2 Te at 2.78 to 3.34 Å and 1 Mg at 2.91 Å, and one Te atom has moved 1.3 Å away from it. At a charge of +1, with one unpaired electron and 63% of the atoms' spin on two Te, it has 1 Te at 2.72 Å, 2 Cd at 2.83 to 3.14 Å and 1 Mg at 3.03 Å, and one Te atom has moved 1.4 Å away from it. At a charge of +2, it has 2 Te at 2.81 Å and 1 Cd at 2.86 Å, and one Cd atom has moved 1.6 Å away from it.", "These energies put the crystal 2 meV per atom above its competing phases of other formulas, which is within the functional's error, so it is taken as level with them, which narrows the chemical potentials' range or fixes them. From its element at 0 K, whatever else that would form, it costs 0.09 eV less.", "At a charge of +1 the defect can capture an electron from the conduction-band bottom, which frees 1.67 eV. The atoms then move, by 5.7 amu^½ Å in mass-weighted distance, and give 0.21 eV to phonons, so the emission peaks at 1.46 eV. Of that relaxation, 0.07 eV is the correction for the cell's size, mostly for the ions' polarisation beyond it. The motion and its forces are only those within the cell. By the forces that set off that motion, the phonons' mean energy is 18 meV, and so the Huang–Rhys factor is 11. That makes the band 0.15 eV wide at half its height in the cold, and 0.25 eV at 300 K. The two states' parabolas cross 2.5 eV up, which is the classical barrier to capture without light. Any error in HSE06's gap passes into these energies. Stiff modes rule the phonons' mean energy, so the Huang–Rhys factor is a lower bound. In our tests in GaN, this method's emission peaks were 0.15 to 0.9 eV too low.", "That near the valence-band top, and at so high a charge, (+2/+1) may not lie in the gap at all, given the error of the correction for the cell's size.", "With the Fermi level at the valence-band top, the formation energy is 2.50 eV at a charge of +4. By these runs that charge is never stable, and in a larger cell the defect may not keep it.", "The size correction reaches 2.0 eV, so the energy at a charge of +3 is less sure. The charge +1 is stable by only 0.03 eV, which is within this method's error, so it may not be stable at all. Each charge's spin was chosen in PBEsol, at a k-point that splits degenerate levels, so a higher one may be the true one. Only its likeliest places were calculated, so a lower one may have been missed. Only the nearest neighbours are listed, so longer bonds may be left out."]}, "run_times": {"this_property": ["Our DFT code, r²SCAN single point, 2 runs (8 atoms): 6 s (32 k-points) and 10 s (128 k-points) on 4 vCPUs (AMD EPYC).", "Our DFT code, r²SCAN single point with band energies, 3 runs (8 atoms): from 8 s (32 k-points, bands at 8 k-points) to 9 s (32 k-points, bands at 19 k-points) on 4 vCPUs (AMD EPYC), summing to 25 s.", "Our DFT code, HSE06 single point with band energies (8 atoms, 32 k-points, bands at 1 k-point): 18 s on 16 vCPUs (AMD EPYC).", "Our DFT code, r²SCAN DFPT Γ-point phonons, permittivity and Born charges with their ground state (8 atoms, 54 k-points, 54-point k-mesh for the density and further k-points of its own for the field's response): 40 s on 16 vCPUs (AMD EPYC).", "pydefect, finite-size charge corrections, 26 runs: 2 s each on 4 vCPUs, summing to 52 s.", "Its runs, timed or not, include those on the perfect crystal, and any on an element, but not those behind its hull of competing phases."]}}